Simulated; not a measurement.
{"formula": "C13H10Ag3As2NO5", "space_group": "P-1", "property": "spin–orbit splittings at the band edges", "method": {"name": "r²SCAN with spin–orbit coupling", "program": "dft", "known_error": "In our tests on 11 semiconductors with no atom heavier than tellurium, r²SCAN's split-off energies were typically 5% under the measured ones (in Carrier and Wei, arXiv:cond-mat/0403409), while its gaps are usually too narrow, and its spin splittings have had only one test against measurement (Sakano et al., arXiv:1205.3005)."}, "notes": ["The bands, and so the gap, were made self-consistent with spin–orbit coupling, with no atom moved.", "The crystal has an inversion, which with time reversal keeps every level twofold, so no band's spins are split.", "Coordinates of k are in the reciprocal axes of the conventional cell.", "The remaining notes are on the crystal's structure and ground state.", "r²SCAN+rVV10 puts Cu's and Ag's filled d levels too high, so such a compound's gap is typically 0.6 to 1.1 eV too narrow, and can close."], "structure": {"cell": {"a": 5.743, "b": 10.853, "c": 12.7, "alpha": 86.5, "beta": 86.09, "gamma": 85.18}, "sites": [["Ag", "2i", 0.1597, 0.2707, 0.1258], ["Ag", "2i", 0.2785, 0.9876, 0.0593], ["Ag", "2i", 0.3146, 0.7172, 0.9697], ["C", "2i", 0.0464, 0.6427, 0.2734], ["C", "2i", 0.0601, 0.5599, 0.663], ["C", "2i", 0.0926, 0.5336, 0.3341], ["C", "2i", 0.1568, 0.3424, 0.7814], ["C", "2i", 0.1555, 0.881, 0.5558], ["C", "2i", 0.2184, 0.8395, 0.4558], ["C", "2i", 0.2303, 0.4431, 0.074], ["C", "2i", 0.2584, 0.5452, 0.7212], ["C", "2i", 0.3094, 0.4354, 0.7802], ["C", "2i", 0.3198, 0.8699, 0.6321], ["C", "2i", 0.3947, 0.2271, 0.489], ["C", "2i", 0.4423, 0.7841, 0.4341], ["C", "2i", 0.4539, 0.1829, 0.3893], ["As", "2i", 0.2161, 0.9252, 0.7683], ["As", "2i", 0.2501, 0.1879, 0.852], ["O", "2i", 0.0659, 0.1022, 0.2076], ["O", "2i", 0.0809, 0.139, 0.9564], ["O", "2i", 0.2141, 0.0873, 0.7489], ["O", "2i", 0.3981, 0.876, 0.862], ["O", "2i", 0.4656, 0.8154, 0.1294], ["N", "2i", 0.2494, 0.545, 0.0438], ["H", "2i", 0.0251, 0.645, 0.6156], ["H", "2i", -0.0204, 0.9211, 0.5748], ["H", "2i", 0.0923, 0.8497, 0.3954], ["H", "2i", 0.1677, 0.7145, 0.2668], ["H", "2i", 0.2487, 0.521, 0.3784], ["H", "2i", 0.2207, 0.2702, 0.5078], ["H", "2i", 0.3759, 0.6186, 0.72], ["H", "2i", 0.3278, 0.1896, 0.3288], ["H", "2i", 0.4654, 0.4226, 0.8243], ["H", "2i", 0.4911, 0.7499, 0.3567]], "relaxed_in": "r²SCAN+rVV10", "starting_structure": "a measured one from the Crystallography Open Database"}, "values": {"r²SCAN_gap_without_the_coupling_eV": 2.45, "r²SCAN_gap_with_the_coupling_eV": 2.43, "valence_top_at": "zone-boundary point k = (0, 0.5, 0)", "conduction_bottom_at": "zone-boundary point k = (0, 0.5, 0)", "valence_spin_splitting_meV": 0, "valence_spin_splitting_coefficient_α_eV_Å": 0, "conduction_spin_splitting_meV": 0, "conduction_spin_splitting_coefficient_α_eV_Å": 0}, "ground_state": {"method": "r²SCAN+rVV10", "program": "dft", "energy_above_hull_meV_per_atom": 316, "magnetic_order": "none"}, "notes_on_the_results": {"notes": ["Without the coupling, neither edge is a threefold level that lies clear of the other bands, so no split-off energy is given.", "The remaining notes are on the crystal's structure and ground state.", "Its volume ends 6% smaller than in the measured structure from which it began. The calculation leaves out thermal and zero-point expansion."]}, "run_times": {"this_property": ["r²SCAN single point, 2 runs (68 atoms): 15 s (16 k-points) and 30 s (60 k-points) on 16 vCPUs (AMD EPYC).", "r²SCAN single point with band energies, 2 runs (68 atoms, 16 k-points): 26 s (bands at 24 k-points) and 43 s (bands at 59 k-points) on 16 vCPUs (AMD EPYC).", "r²SCAN+SOC single point with band energies (68 atoms, 16 k-points, with a search for the band edges over many further k-points): 54 s on 16 vCPUs (AMD EPYC).", "Together these used 45 vCPU-minutes."]}}